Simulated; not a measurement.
{"formula": "FeGe", "space_group": "P2_13", "property": "sound speeds, the Debye temperature, and rough estimates of the thermal conductivity", "method": {"name": "Christoffel's equation for sound, starting from the crystal as relaxed in PBE", "program": "dft", "run_in": "PBE", "by_quantity": ["Debye temperature, longitudinal speed of sound, transverse speed of sound: PBE, from the elastic constants"], "in_general": "The elastic constants, from strained cells in the ground state's own method, give the speeds and the Debye temperature. Cahill's model gives the conductivity of a glass, and Slack's formula a rough one for the crystal, with no scattering calculated and the anharmonicity guessed from Poisson's ratio. In our test on 51 measured crystals, with r²SCAN's elastic constants, Slack's was typically off by a factor of 2.6, either way. The ground state's own program gives the stresses. Our own scripts fit the elastic constants to them, and apply the published formulas."}, "values": {"longitudinal_sound_speed_of_a_polycrystal_in_km/s": 5.67, "shear_sound_speed_of_a_polycrystal_in_km/s": 3.13, "Debye_mean_of_the_sound_speeds_in_km/s": 3.48, "highest_sound_speed_in_any_direction_in_km/s": 5.85, "lowest_sound_speed_in_any_direction_in_km/s": 2.8, "acoustic_impedance_of_a_polycrystal_in_MRayl": 47.7, "Debye_temperature_from_the_elastic_constants_in_K": 444, "least_lattice_thermal_conductivity_at_300_K_by_Cahill's_model_in_W/(m_K)": 1.06, "lattice_thermal_conductivity_at_300_K_by_Slack's_formula_in_W/(m_K)": null}, "structure": {"cell": {"a": 4.663}, "sites": [["Fe", "4a", 0.1153, 0.1153, 0.1153], ["Ge", "4a", 0.4084, 0.4084, 0.4084]], "relaxed_in": "PBE", "starting_structure": "a measured one from the Crystallography Open Database"}, "notes_on_the_results": {"notes": ["Sound, from the elastic constants by the DFT code's PBE: in a polycrystal 5.67 km/s lengthwise and 3.13 in shear, from a bulk modulus of 161 GPa, a shear modulus of 82.3 GPa and a density of 8.41 g/cm³. Its acoustic impedance is 47.7 MRayl.", "The three waves' speeds in km/s are 5.44, 3.36 and 3.36 along a. Over all directions they range from 2.80 to 5.85.", "Debye temperature: 444 K, from a mean speed of 3.48 km/s, which is over the single crystal's directions and weights the slowest waves most.", "Cahill's model gives 1.06 W/(m K) at 300 K for the conductivity that its lattice would have as a glass, which is roughly the least that it could have.", "In PBE it is a metal, whose electrons carry and scatter heat, so Slack's estimate is left out."]}, "run_times": {"this_calculation": ["PBE relaxation in a fixed cell for the elastic constants, 3 runs (8 atoms, 15×15×15 k-mesh, spin-polarised): from 50 s (1 step) to 11 min (4 steps) on 16 vCPUs, summing to 18 min."]}}